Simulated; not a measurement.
{"formula": "AgAuCl4", "space_group": "C2/c", "property": "point defect", "of": {"defect": "interstitial Au"}, "method": {"name": "r²SCAN+rVV10 supercell at one k-point, searched from several starting structures in PBEsol, corrected for its size, and set against HSE06's band edges", "program": "VASP 6.6.1, with our DFT code for the band edges and the permittivity, and pydefect 0.10.1 for the correction"}, "notes": ["Charges from +3 to −3 were calculated, in a supercell of 60 atoms whose images lie 11.8 Å apart. There, at one mean-value k-point, away from Γ, VASP relaxed 14 defect structures with PBEsol, and then, with r²SCAN+rVV10, the best at each charge that the defect held. A relaxation stops, often at its first step in the second functional, once it is predicted to gain under 4 meV more in the first or 8 meV in the second, and that gain is counted. One that runs out of steps may have up to 50 meV left. The size correction (after Kumagai and Oba) uses a static permittivity of 5.8 to 8.4 by axis.", "Where Au has a partly filled d or f shell, its levels are less sure, since r²SCAN misplaces such a shell.", "Only its likeliest places were calculated, so a lower one may have been missed. Only the nearest neighbours are listed, so longer bonds may be left out.", "The remaining notes are on the crystal's structure and ground state.", "r²SCAN+rVV10 puts Cu's and Ag's filled d levels too high, so such a compound's gap is typically 1 to 2 eV too narrow, and can close."], "caution": "Some of these results are doubtful; see the notes after them.", "values": {"host_band_gap_eV": 1.77, "stable_charges": [1, 0], "further_charges_may_be_stable": true, "transition_levels": [{"charges": "+1/0", "above_valence_band_eV": null, "below_conduction_band_eV": null}], "formation_energy_with_fermi_level_at_valence_band_top_eV": {"+1": 0.05, "0": null, "-1": 3.36}, "formation_energy_with_fermi_level_in_mid_gap_eV": 0.94, "growth_for_these_energies": {"chemical_potentials_from_elements_at_0_K_eV": {"Au": 0.0}, "in_equilibrium_with": ["elemental Au", "solid AgCl from the Materials Project"]}, "unpaired_electrons": {"+1": 0, "0": 1}}, "structure": {"cell": {"a": 12.405, "b": 4.024, "c": 13.041, "beta": 117.84}, "sites": [["Ag", "4e", 0, 0.4836, 0.25], ["Au", "4a", 0, 0, 0], ["Cl", "8f", 0.1206, 0.016, 0.4087], ["Cl", "8f", 0.1404, 0.3197, 0.6502]], "relaxed_in": "r²SCAN+rVV10", "starting_structure": "a measured one from the Crystallography Open Database"}, "ground_state": {"method": "r²SCAN+rVV10", "program": "our DFT code", "energy_above_hull_meV_per_atom": 0, "magnetic_order": "none"}, "notes_on_the_results": {"notes": ["Aligned by the mean electrostatic potential, HSE06's valence-band top lies 0.74 eV below r²SCAN+rVV10's, and its conduction-band bottom 0.36 eV above r²SCAN+rVV10's, whose gap is 0.67 eV with the supercell's settings. These values leave out spin–orbit coupling, which widens the ground state's gap by 0.03 eV. Unless it is said below, a deep level stays put while those edges move, so its depth changes by that edge's shift.", "It isn't known whether the defect can turn negative.", "At a charge of +1, it has 3 Cl at 2.34 to 2.83 Å. At a charge of 0 the defect has the localised electron. 37% of its orbital is on one Au, with 48% in all on four Cl nearby. The Au's 4 bonds to Cl, of 2.29 to 2.36 Å, lengthen by 0.09 Å.", "At a charge of −1 it or the atoms near it can rearrange, but the best such structure that was found misses being stable by 0.53 eV where it comes nearest: it has 2 Cl at 2.24 to 2.33 Å, 1 Au at 2.71 Å and 1 Ag at 2.72 Å, and one Ag atom has moved 1.3 Å away from it.", "By these energies the crystal can't form from Cl₂ at 1000 K and 1 bar (−1.20 eV for Cl), so the growth that needs the least of that gas is taken, whether or not it is the best.", "The following capture's numbers are only for information, and aren't settled, since the energy of one of its two charges isn't. At a charge of 0 the defect can capture a hole from the valence-band top, which frees 1.00 eV. The atoms then move, by 3.9 amu^½ Å in mass-weighted distance, and give 0.33 eV to phonons, so the emission peaks at 0.66 eV. Of that relaxation, 0.10 eV is the correction for the cell's size, mostly for the ions' polarisation beyond it. The motion and its forces are only those within the cell. By the forces that set off that motion, the phonons' mean energy is 26 meV, and so the Huang–Rhys factor is 13. That makes the band 0.22 eV wide at half its height in the cold, and 0.32 eV at 300 K. The two states' parabolas cross 0.33 eV up, which is the classical barrier to capture without light. Any error in HSE06's gap passes into these energies.", "At a charge of 0 the electron is loosely trapped. In our tests such ones came out up to 1.1 eV deeper than in HSE06, so that charge's energy and levels aren't settled.", "These numbers aren't settled, and are only for information. With the Fermi level at the valence-band top, the formation energy came out at 1.05 eV at a charge of 0. A localised carrier's energy is from an orbital of the distorted cell without it, and moves with its band edge from r²SCAN to HSE06. Counted from the valence-band top, the runs put the level (+1/0) at 1.00 eV."], "on_the_method": {"known_error": "This sort of defect wasn't checked systematically, but donors' levels deeper than 0.1 eV were 0.4 eV from measured ones on average, and anion vacancies' 0.6 eV; formation energies were 0.5 eV off for Schottky and Frenkel pairs, nearly all in halides, and a like calculation of neutral oxygen vacancies was 0.8 eV off."}}, "run_times": {"this_property": ["Our DFT code, r²SCAN single point, 2 runs (12 atoms): 18 s (36 k-points) and 40 s (162 k-points) on 4 vCPUs (AMD EPYC).", "Our DFT code, r²SCAN single point with band energies (12 atoms, 108 k-points, bands at 146 k-points): 13 s on 16 vCPUs (AMD EPYC).", "Our DFT code, r²SCAN single point with band energies (12 atoms, 108 k-points, bands at 5 k-points): 27 s on 4 vCPUs (AMD EPYC).", "Our DFT code, HSE06 single point with band energies (12 atoms, 64 k-points, bands at 1 k-point): 3.6 min on 16 vCPUs (Intel Xeon).", "Our DFT code, r²SCAN single point with band energies (12 atoms, 100 k-points, bands at 4 k-points): 12 s on 4 vCPUs (Intel Xeon).", "Our DFT code, r²SCAN DFPT Γ-point phonons, permittivity and Born charges with their ground state (12 atoms, 162 k-points, further k-points of its own for the field's response): 90 s on 16 vCPUs (Intel Xeon).", "pydefect, finite-size charge corrections, 21 runs: 1 to 4 s each on 4 vCPUs, summing to 53 s.", "Its runs, timed or not, include those on the perfect crystal, and any on an element, but not those behind its hull of competing phases."]}}